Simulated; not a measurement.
{"material": "amorphous Ga₆₂Al₃₈ oxide", "family": "amorphous oxide semiconductors", "design": {"base": "Ga", "second": "Al", "second_percent": 38, "third": null, "third_percent": 0, "fourth": null, "fourth_percent": 0}, "nominal_atomic_percent": {"Al": 15.2, "Ga": 24.8, "O": 60.0}, "method": "The learned potential PET-MAD-S 1.6 cooled 6 melts of about 100 atoms (starting temperature 3200 to 3600 K) at 70 to 78 K/ps, with its pressure corrected to DFT's, to 45% of their starting temperature, and then to 300 K in a few ps. r²SCAN+rVV10 then relaxed each glass's atoms and volume at 0 K. Springs kept the hot anions from pairing. So fast a quench leaves more disorder than a real glass has, and the composition may really crystallise or unmix. VASP then calculated the cells in r²SCAN+rVV10 at one k-point, without spin. A cell counts as relaxed if no force is over 0.15 eV/Å. A learned potential proposes how the ions follow a strain or a field, and directions in which it slides are pinned. That can leave one cell's modulus a fifth too high. The moduli are Voigt's averages, an upper bound. Neighbours are counted within 1.32 times the cation's usual distance to its three nearest anions, and their means are over the cations. The mean bond length averages each kind of bond's median. The formation energy is from the elements' crystals and molecules, whose runs had their own cutoff and k-meshes, with no correction. The electrons' responses are plain r²SCAN's. The spectrum is of independent electrons on a finer mesh, with the empty bands raised by HSE06's shift. Tauc's line is fitted where α is 30,000 to 200,000 per cm, and no gap is given where it ends well below the cells' lowest transitions. The index is at 633 nm, from ε∞ in a finite field, with that spectrum's dispersion.", "check_against_measurements": {"summary": "Against measurements on dense films and bulk glasses of oxides and oxynitrides, this method's mean error, and its root-mean-square error in a change, were: density 1% low and 5% (45 cases); Young's modulus 18% low and 21% (29 cases); index 1% high and 3% (34 cases); dielectric constant κ 3% low and 37% (76 cases); Tauc gap 13% low and 23% (31 cases, and 1 with no value). Over amorphous materials of all sorts, they were 1% high and 2% for 50 bond lengths, and 1% high and 13% for 53 coordination numbers. No formation energy or thermal conductivity was compared.", "properties": {"density": {"bar": "met", "least_change_taken_as_resolved": "12%"}, "Young's modulus": {"bar": "missed, with an error in a change of 21% (23% among films), against a bar of 11% and 64% for predicting no change", "least_change_taken_as_resolved": "26%"}, "refractive index": {"bar": "missed, with an error in a change of 4.1% among films, against a bar of 3.5% and 19% for predicting no change", "least_change_taken_as_resolved": "7%"}, "dielectric constant κ": {"bar": "missed, with an error in a change of 37% (45% among films), against a bar of 15% and 90% for predicting no change", "least_change_taken_as_resolved": "57%"}, "mean bond length": {"bar": "missed, with an error in a change of 2.7% among films, against a bar of 2% and 22% for predicting no change", "least_change_taken_as_resolved": "4%"}, "mean coordination number": {"bar": "missed, with an error in a change of 13% (15% among films), against a bar of 10% and 69% for predicting no change", "least_change_taken_as_resolved": "17%"}}}, "density_g_per_cm3": {"mean": 4.522, "standard_error": 0.023, "cells": 6}, "youngs_modulus_gpa": {"mean": 136.798, "standard_error": 3.661, "cells": 6}, "refractive_index": {"mean": 1.812, "standard_error": 0.003, "cells": 4}, "static_dielectric_constant": {"mean": 10.332, "standard_error": 0.474, "cells": 4}, "mean_coordination": {"mean": 4.612, "standard_error": 0.029, "cells": 6}, "mean_bond_length_angstrom": {"mean": 1.863, "standard_error": 0.003, "cells": 6}, "formation_energy_ev_per_atom": {"mean": -2.462, "standard_error": 0.008, "cells": 6}, "reuss_lower_bound_on_youngs_modulus_gpa": 128.92, "neighbours": {"Al": {"O": {"number": 4.714, "median_distance_angstrom": 1.815}}, "Ga": {"O": {"number": 4.55, "median_distance_angstrom": 1.893}}, "O": {"Al": {"number": 1.192, "median_distance_angstrom": 1.815}, "Ga": {"number": 1.883, "median_distance_angstrom": 1.893}}}, "notes_on_the_results": {"remarks": ["HSE06's highest filled and lowest empty levels at Γ, which may be a defect's, lie 4.13, 4.00, 3.73, 4.11 eV apart in the cells. It puts the six levels on each side of the gap 1.26 eV further apart, on average, than r²SCAN does.", "No Tauc gap is given, since the fitted line ends below the cells' lowest transitions.", "The cells' own indices are 1.810, 1.816, 1.806, 1.816, and those cells' mean density is 4.556 g/cm³."]}, "run_times": ["melt and quench on the learned potential PET-MAD-S 1.6 (with VASP's single points, to correct its pressure), 6 runs (100 atoms): 1,541 to 3,736 s each on 16 vCPUs (AMD EPYC, Intel Xeon).", "r²SCAN+rVV10 relaxation in VASP, 6 runs (100 atoms): 442 to 1,006 s each on 16 vCPUs (AMD EPYC, Intel Xeon).", "r²SCAN response to a field in VASP, 4 runs (100 atoms): 1,705 to 2,541 s each on 16 vCPUs (AMD EPYC).", "r²SCAN+rVV10 force constants in VASP, 4 runs (100 atoms): 1,081 to 2,456 s each on 16 vCPUs (AMD EPYC).", "r²SCAN+rVV10 elastic constants in VASP, 6 runs (100 atoms): 1,301 to 1,874 s each on 16 vCPUs (AMD EPYC, Intel Xeon).", "HSE06 levels in VASP, 4 runs (100 atoms): 191 to 331 s each on 16 vCPUs (AMD EPYC).", "r²SCAN optical spectrum in VASP, 4 runs (100 atoms): 1,053 to 2,249 s each on 16 vCPUs (AMD EPYC, Intel Xeon)."]}